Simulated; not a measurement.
{"formula": "InAsSe3", "space_group": "C2/m", "property": "Bader charges", "method": {"name": "r²SCAN+rVV10, with Bader's analysis of the density", "program": "our DFT code", "known_error": "In our tests on over 100 crystals, our DFT code's and VASP's mean charges of an element differed by 0.01 e in the median, and by about 0.3 e at most, in perchlorates, where our DFT code's match a calculation with all the electrons."}, "notes": ["Sites are numbered by element in the order of the structure's list, and are given only where an element's atoms differ by 0.05 e or more.", "A Bader charge is not an oxidation state: in a salt it's usually smaller, and in an alloy it also counts how the atoms share the space.", "Our own script averages the atoms' charges, and gives any maximum of the density on a bond between two like atoms of a non-metal or metalloid to those atoms."], "caution": "The crystal's structure or ground state is in some doubt; see the notes after the results.", "values": {"mean_charges_e": {"In": 1.16, "As": 0.51, "Se": -0.56}, "charges_of_unlike_sites_e": {"Se1": -0.31, "Se2": -0.8, "Se3": -0.56}, "mean_basin_volumes_Å3": {"In": 18.3, "As": 25.3, "Se": 33.9}}, "structure": {"cell": {"a": 16.908, "b": 3.679, "c": 10.614, "beta": 117.26}, "sites": [["In", "4i", 0.1568, 0, 0.3894], ["As", "4i", 0.441, 0, 0.2337], ["Se", "4i", 0.1451, 0, 0.9233], ["Se", "4i", 0.3182, 0, 0.4097], ["Se", "4i", 0.4313, 0, 0.8148]], "relaxed_in": "r²SCAN+rVV10", "starting_structure": "a calculated one from the Alexandria database"}, "ground_state": {"method": "r²SCAN+rVV10", "program": "our DFT code", "energy_above_hull_meV_per_atom": 102, "magnetic_order": "none"}, "notes_on_the_results": {"notes": ["The remaining notes are on the crystal's structure and ground state.", "In r²SCAN+rVV10, a gap as narrow as this crystal's is often half the real one, or less."]}, "run_times": {"this_property": ["Our DFT code, r²SCAN+rVV10 single point with Bader charges (10 atoms, 144 k-points): 12 s on 16 vCPUs (AMD EPYC)."]}}